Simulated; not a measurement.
{"formula": "NdRhSi3", "space_group": "I4mm", "property": "optical response and colour of a metal", "method": {"name": "r²SCAN", "program": "our DFT code", "known_error": "In our tests on 21 metals, its reflectance near 633 nm missed the measured one by 4 percentage points in the median, but by 19 to 28 in copper, TiN and AuAl₂, and in an earlier test by 38 in VN."}, "notes": ["The spectrum is that of independent particles, without local fields or spin–orbit coupling. The free electrons' damping isn't calculated, but taken as 0.1 eV. The transitions between bands are smeared by 0.1 eV, and their lifetimes, which would smooth peaks and dips, are left out.", "A reflectance is a flat surface's at normal incidence, and the colour is that of its mirror reflection in daylight. They and ε are means over polarisations. The film is free-standing and has that mean ε, and the sunlight is AM1.5G. The sphere is far smaller than the wavelength, and a value for a range is a mean over photon energy.", "The 4f electrons of Nd are held in the core, so every transition from or to them is missing.", "The lowest plasmon is taken as the first energy at which ε₁ rises through zero with an ε₂ under 2, or under 5 if that zero is sharp. The strongest peak of energy loss can lie far higher. Over 8 eV ε₁ often grazes zero, so the plasmon can be many eV wide, and another zero could have counted. Its energy hasn't been tested against measurement.", "The remaining notes are on the crystal's structure and ground state.", "Nd is calculated as trivalent, with its 4f electrons held in the core, so their moment and levels are left out. Its PAW file is pslibrary's, regenerated with an added f projector that was set by agreement with VASP."], "structure": {"cell": {"a": 4.226, "c": 9.814}, "sites": [["Nd", "2a", 0, 0, 0], ["Rh", "2a", 0, 0, 0.3448], ["Si", "2a", 0, 0, 0.5856], ["Si", "4b", 0, 0.5, 0.2366]], "relaxed_in": "r²SCAN", "starting_structure": "a calculated one from the Materials Project"}, "values": {"unscreened_plasma_energy_of_free_electrons_eV": 4.33, "least_unscreened_plasma_energy_over_polarisations_eV": 3.86, "polarisation_of_plasmon_and_onset": "across c", "lowest_plasmon_eV": 16.97, "interband_onset_eV": null, "reflectance_percent": {"450 nm": 51, "550 nm": 55, "633 nm": 56, "650 nm": 56}, "permittivity_at_633_nm": {"ε1": 0.26, "ε2": 24}, "interband_ε2": {"0.5 eV": 36, "0.75 eV": 37, "1 eV": 30, "1.25 eV": 28, "1.5 eV": 31, "2 eV": 24, "3 eV": 18, "5 eV": 9.3}, "colour_CIELAB": {"L*": 79, "a*": 1, "b*": 3, "C*": 3}, "sunlight_absorbed_by_an_opaque_piece_percent": 43, "daylight_through_a_10_nm_film_percent": 21, "width_of_hyperbolic_range_eV": 0.0, "absorption_of_a_small_sphere_in_water_um2_per_um3": {"400 to 700 nm": 12, "700 to 1350 nm": 4.7}, "mean_interband_ε2_from_800_to_2500_nm": 32}, "ground_state": {"method": "r²SCAN", "program": "our DFT code", "energy_above_hull_meV_per_atom": 0, "magnetic_order_without_4f_moments": "none"}, "notes_on_the_results": {"notes": ["The free electrons' plasma energy is 4.33 eV (4.5 across c and 3.9 along c). The plasmon is given for light polarised across c, where the crystal conducts best. That polarisation's ε₁ first rises through zero at 0.93 eV, but with an ε₂ of 36 that is too damped to count as a plasmon. The lowest zero that is sharp, or has little loss, is the plasmon at 16.97 eV.", "For light polarised across c, the ε₂ of the transitions between bands is already over 1 at 0.3 eV, the lowest energy that is looked at, so no onset is given. A clear window, in which it stays under 1 just above the plasmon, is looked for only where the plasmon lies under 5 eV.", "At 633 nm, by axis, ε is −4.3 + 28i across c and 9.3 + 16i along c. Depending on the polarisation, it reflects 62% across c and 45% along c, a contrast of 17 points.", "The absorption of a small sphere of it in water has no strong, clear peak between 0.5 and 5 eV, but rises to 53 μm² per μm³ by 5 eV. The sphere's plasmon needs ε₁ near −3.5 and a small ε₂.", "From 1.62 eV to 2.76 eV, ε₁ is negative for one polarisation and positive for another, and that is the widest of several such stretches. But to count as hyperbolic it has to be larger in size than ε₂ in both, and no such range is 0.05 eV wide. Within that stretch it comes nearest at 2.12 eV, where ε is −5.4 + 24i across c and 9.5 + 17i along c."]}, "run_times": {"this_property": ["Our DFT code, r²SCAN single point with independent-particle optics (5 atoms, 800 k-points, 37 empty bands): 4.3 min on 4 vCPUs (AMD EPYC)."]}}